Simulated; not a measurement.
{"formula": "Tl2Zr(BO3)2", "space_group": "R-3m", "property": "electric field gradients and quadrupole couplings", "method": {"name": "r²SCAN+rVV10", "program": "dft", "known_error": "In our tests on 74 crystals, 83 quadrupole couplings of various elements lay typically 10% from the measured ones, and within 25% four times in five, though small ones can be far off."}, "notes": ["The gradients are for atoms at rest. Vzz is the tensor's principal value of largest size. A coupling is the size of eQVzz/h, for the isotope's tabulated quadrupole moment Q (Stone, IAEA, INDC(NDS)-0833, 2021).", "Spin–orbit coupling is left out, which can move the gradients at and beside Tl. In our tests it moved some heavy elements' by next to nothing, and Bi's in Bi₂Se₃ by over half.", "We haven't compared a gradient at Tl with measurement, so the known error doesn't cover it.", "The remaining notes are on the crystal's structure and ground state.", "The gap in r²SCAN+rVV10 is typically 20 to 30% too narrow, by our tests.", "With spin–orbit coupling a gap in r²SCAN+rVV10 is usually too narrow, so it needn't be nearer the real one than the gap without."], "caution": "Some of these results are doubtful; see the notes after them.", "structure": {"cell": {"a": 5.31, "c": 18.854}, "sites": [["Tl", "6c", 0, 0, 0.211], ["Zr", "3a", 0, 0, 0], ["B", "6c", 0, 0, 0.3973], ["O", "18h", 0.1494, 0.8506, 0.6019]], "relaxed_in": "r²SCAN+rVV10", "starting_structure": "a calculated one, made by putting other elements into a structure from the Materials Project or the Crystallography Open Database and relaxing it with the learned potential PET-OMat"}, "values": {"sites": {"Tl": {"Vzz_1e21_V_per_m2": 8.23, "asymmetry": 0.0}, "Zr": {"Vzz_1e21_V_per_m2": 2.57, "asymmetry": 0.0, "isotope": "91Zr", "quadrupole_coupling_size_MHz": 10.9, "highest_NQR_line_MHz": 3.27}, "B": {"Vzz_1e21_V_per_m2": 2.68, "asymmetry": 0.0, "Vzz_axis": "along c", "isotope": "11B", "quadrupole_coupling_size_MHz": 2.63, "highest_NQR_line_MHz": 1.31}, "O": {"Vzz_1e21_V_per_m2": -5.28, "asymmetry": 0.93, "isotope": "17O", "quadrupole_coupling_size_MHz": 3.27, "highest_NQR_line_MHz": 0.875}}}, "ground_state": {"method": "r²SCAN+rVV10", "program": "dft", "energy_above_hull_meV_per_atom": 0, "magnetic_order": "none"}, "notes_on_the_results": {"notes": ["By Löwdin's projections, B's p orbital along the axis of Vzz holds 0.53 electrons, and the two across it 0.64 each on average. These counts move charge from anions to cations, so they compare only between sites with like neighbours, and to about 0.03 electron. In our tests an imbalance of under 0.2 electron followed the gradient poorly.", "Where the asymmetry is near 1, Vzz's sign and axis say little.", "The remaining notes are on the crystal's structure and ground state.", "The crystal's strongest bonds, judged by their lengths, formed layers before its relaxation, and now form a three-dimensional network."]}, "run_times": {"this_property": ["r²SCAN+rVV10 single point with electric field gradients (11 atoms, 245 k-points): 14 s on 4 vCPUs (Intel Xeon).", "r²SCAN+rVV10 single point (11 atoms, 245 k-points): 14 s on 4 vCPUs (Intel Xeon).", "Together these used 1.9 vCPU-minutes."]}}